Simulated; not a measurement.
{"formula": "Pt2SnSb", "space_group": "Pmma", "property": "Mössbauer parameters", "of": {"nucleus": "121Sb"}, "method": {"name": "r²SCAN", "program": "dft", "known_error": "In our tests its isomer shifts missed 16 measured ones by 0.5 mm/s on average, and its quadrupole couplings missed 83 measured ones of various elements, three of them Sb's, by 10% in the median."}, "notes": ["The parameters are for atoms at rest. Velocities are for the γ ray of 37.13 keV. The coupling is eQVzz, for the ground level's tabulated quadrupole moment Q of −543 mb (Stone, IAEA, INDC(NDS)-0833, 2021).", "The isomer shift is against InSb, from the density at the nucleus by a straight line that is fitted to the measured shifts of 16 sites. In our tests that line put InSb itself at +0.47 mm/s, and not at zero. How well it ranks similar crystals hasn't been tested.", "Spin–orbit coupling is left out, which can move the gradients at and beside Pt, Sn and Sb. In our tests it moved some heavy elements' by next to nothing, and Bi's in Bi₂Se₃ by over half."], "caution": "Some of these results are doubtful; see the notes after them.", "structure": {"cell": {"a": 5.496, "b": 4.154, "c": 7.201}, "sites": [["Pt", "2a", 0, 0, 0], ["Pt", "2d", 0, 0.5, 0.5], ["Sn", "2e", 0.25, 0, 0.3351], ["Sb", "2f", 0.25, 0.5, 0.831]], "relaxed_in": "r²SCAN", "starting_structure": "a calculated one from the Open Quantum Materials Database"}, "values": {"sites": {"Sb": {"isomer_shift_mm_per_s": -0.08, "quadrupole_coupling_mm_per_s": 0.36, "Vzz_1e21_V_per_m2": -0.83, "asymmetry": 0.52, "Vzz_axis": "along b"}}}, "ground_state": {"method": "r²SCAN", "program": "dft", "energy_above_hull_meV_per_atom": 11, "magnetic_order": "none"}, "notes_on_the_results": {"notes": ["At Sb, a coarser mesh of k-points changes the quadrupole coupling by 0.09 mm/s.", "By Löwdin's projections, Sb's valence shell holds 1.71 s and 3.21 p electrons, of which the p orbital along the axis of Vzz holds 1.08 electrons, and the two across it 1.07 each on average. These counts move charge from anions to cations, so they compare only between sites with like neighbours, and to about 0.03 electron. In our tests an imbalance of under 0.2 electron followed the gradient poorly. In a few test crystals an s electron was worth about −19 mm/s of shift, and a p electron +1.", "The remaining notes are on the crystal's structure and ground state.", "The crystal lies 11 meV per atom above another structure of this formula, one from OQMD in space group P-6m2."]}, "run_times": {"this_property": ["r²SCAN single point with electric field gradients, 2 runs (8 atoms): 11 s (1,134 k-points) and 21 s (2,464 k-points) on 16 vCPUs (AMD EPYC).", "r²SCAN single point (8 atoms, 540 k-points): 31 s on 4 vCPUs (AMD EPYC).", "Together these used 11 vCPU-minutes."]}}